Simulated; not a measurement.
{"formula": "Ca2Ni4ZnSn3", "space_group": "P-4m2", "property": "electric field gradients and quadrupole couplings", "method": {"name": "r²SCAN", "program": "our DFT code", "known_error": "In our tests on 74 crystals, 83 quadrupole couplings of various elements lay typically 10% from the measured ones, and within 25% four times in five, though small ones can be far off."}, "notes": ["The gradients are for atoms at rest. Vzz is the tensor's principal value of largest size. A coupling is the size of eQVzz/h, for the isotope's tabulated quadrupole moment Q (Stone, IAEA, INDC(NDS)-0833, 2021). A site's number counts its element's sites in the structure's order.", "Spin–orbit coupling is left out, which can move the gradients at and beside Sn. In our tests it moved some heavy elements' by next to nothing, and Bi's in Bi₂Se₃ by over half."], "caution": "Some of these results are doubtful; see the notes after them.", "values": {"sites": {"Ca": {"Vzz_1e21_V_per_m2": 0.21, "asymmetry": 0.98, "isotope": "43Ca", "quadrupole_coupling_size_MHz": 0.21, "highest_NQR_line_MHz": 0.04}, "Ni1": {"Vzz_1e21_V_per_m2": null}, "Ni2": {"Vzz_1e21_V_per_m2": 0.5, "asymmetry": 0.0, "isotope": "61Ni", "quadrupole_coupling_size_MHz": 1.96, "highest_NQR_line_MHz": 0.978}, "Ni3": {"Vzz_1e21_V_per_m2": -1.42, "asymmetry": 0.86, "isotope": "61Ni", "quadrupole_coupling_size_MHz": 5.57, "highest_NQR_line_MHz": 3.11}, "Zn": {"Vzz_1e21_V_per_m2": 3.15, "asymmetry": 0.0, "Vzz_axis": "along c", "isotope": "67Zn", "quadrupole_coupling_size_MHz": 9.28, "highest_NQR_line_MHz": 2.78}, "Sn1": {"Vzz_1e21_V_per_m2": -3.39, "asymmetry": 0.0}, "Sn2": {"Vzz_1e21_V_per_m2": -0.23, "asymmetry": 0.89}}}, "structure": {"cell": {"a": 4.355, "c": 9.966}, "sites": [["Ca", "2g", 0, 0.5, 0.2471], ["Ni", "1a", 0, 0, 0], ["Ni", "1b", 0.5, 0.5, 0], ["Ni", "2g", 0, 0.5, 0.621], ["Zn", "1c", 0.5, 0.5, 0.5], ["Sn", "1d", 0, 0, 0.5], ["Sn", "2g", 0, 0.5, 0.8716]], "relaxed_in": "r²SCAN", "starting_structure": "a calculated one from the Alexandria database"}, "ground_state": {"method": "r²SCAN", "program": "our DFT code", "energy_above_hull_meV_per_atom": 56, "magnetic_order": "none"}, "notes_on_the_results": {"notes": ["In 10²¹ V/m², Vzz comes out as +0.22 (asymmetry 0.00) at Ni1. That isn't given as a value, since it changes much with the k-points.", "The gradient at Ni2 and Ni3 is less sure than the known error says. In our repeats of gradients over 0.3 × 10²¹ V/m² that passed our other checks, our DFT code's and VASP's sizes differed by over a quarter at 17 of 48 sites of Ni and 12 of 44 of Ir, against 4% of all others.", "At Ca, Ni2, Ni3, Sn1 and Sn2, a coarser mesh of k-points may change the gradient by up to a quarter, or by 0.04 × 10²¹ V/m² where it is small.", "Where the asymmetry is near 1, Vzz's sign and axis say little."]}, "run_times": {"this_property": ["Our DFT code, r²SCAN single point with electric field gradients (10 atoms, 2,028 k-points): 32 s on 16 vCPUs (AMD EPYC).", "Our DFT code, r²SCAN single point with electric field gradients (10 atoms, 968 k-points): 70 s on 4 vCPUs (AMD EPYC).", "Together these used 13 vCPU-minutes."]}}